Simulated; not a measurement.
{"formula": "LaSi2", "space_group": "C2/m", "property": "optical response and colour of a metal", "method": {"name": "r²SCAN", "program": "dft", "known_error": "In our tests on 21 metals, its reflectance near 633 nm missed the measured one by 4 percentage points in the median, but by 19 to 28 in copper, TiN and AuAl₂, and in an earlier test by 38 in VN."}, "notes": ["The spectrum is that of independent particles, without local fields or spin–orbit coupling. The free electrons' damping isn't calculated, but taken as 0.1 eV. The transitions between bands are smeared by 0.1 eV, and their lifetimes, which would smooth peaks and dips, are left out.", "A reflectance is a flat surface's at normal incidence, and the colour is that of its mirror reflection in daylight. They and ε are means over polarisations. The film is free-standing and has that mean ε, and the sunlight is AM1.5G. The sphere is far smaller than the wavelength, and a value for a range is a mean over photon energy. The dip is the lowest clear local minimum from 390 to 750 nm, and its place is only rough.", "r²SCAN misplaces the f levels of La, so the transitions from or to them are unreliable.", "The lowest plasmon is taken as the first energy at which ε₁ rises through zero with an ε₂ under 2, or under 5 if that zero is sharp. The strongest peak of energy loss can lie far higher. Over 8 eV ε₁ often grazes zero, so the plasmon can be many eV wide, and another zero could have counted. Its energy hasn't been tested against measurement."], "caution": "The crystal's structure or ground state is in some doubt; see the notes after the results.", "structure": {"cell": {"a": 11.22, "b": 3.946, "c": 6.273, "beta": 102.4}, "sites": [["La", "4i", 0.1762, 0, 0.2166], ["Si", "4i", 0.0888, 0, 0.6556], ["Si", "4i", 0.4486, 0, 0.1515]], "relaxed_in": "r²SCAN", "starting_structure": "a calculated one from the Alexandria database"}, "values": {"unscreened_plasma_energy_of_free_electrons_eV": 2.53, "least_unscreened_plasma_energy_over_polarisations_eV": 2.15, "polarisation_of_plasmon_and_onset": "in the direction in which the crystal conducts best", "lowest_plasmon_eV": 14.07, "interband_onset_eV": null, "reflectance_percent": {"450 nm": 45, "550 nm": 47, "633 nm": 46, "650 nm": 46}, "permittivity_at_633_nm": {"ε1": 3.3, "ε2": 15}, "dip_in_reflectance": {"wavelength_nm": 400, "reflectance_percent": 45}, "interband_ε2": {"0.5 eV": 57, "0.75 eV": 46, "1 eV": 41, "1.25 eV": 27, "1.5 eV": 20, "2 eV": 15, "3 eV": 15, "5 eV": 9.9}, "colour_CIELAB": {"L*": 74, "a*": -1, "b*": 1, "C*": 1}, "sunlight_absorbed_by_an_opaque_piece_percent": 47, "daylight_through_a_10_nm_film_percent": 29, "width_of_hyperbolic_range_eV": 0.0, "absorption_of_a_small_sphere_in_water_um2_per_um3": {"400 to 700 nm": 14, "700 to 1350 nm": 6.0}, "mean_interband_ε2_from_800_to_2500_nm": 37}, "ground_state": {"method": "r²SCAN", "program": "dft", "energy_above_hull_meV_per_atom": 91, "magnetic_order": "none"}, "notes_on_the_results": {"notes": ["The free electrons' plasma energy is 2.53 eV (2.8 along b, 2.6 at 4° from c and 2.2 nearly perpendicular to the bc plane). The plasmon is given for light polarised in the direction in which the crystal conducts best. That polarisation's ε₁ first rises through zero at 0.54 eV, but with an ε₂ of 70 that is too damped to count as a plasmon. The lowest zero that is sharp, or has little loss, is the plasmon at 14.07 eV.", "For light polarised in the direction in which the crystal conducts best, the ε₂ of the transitions between bands is already over 1 at 0.3 eV, the lowest energy that is looked at, so no onset is given. A clear window, in which it stays under 1 just above the plasmon, is looked for only where the plasmon lies under 5 eV.", "At 633 nm, by axis, ε is 1.2 + 20i nearly perpendicular to the ab plane, 1.6 + 14i along b and 7.1 + 12i at 9° from a. Depending on the polarisation, the reflectance runs from 39 to 53%, a contrast of 14 points.", "The absorption of a small sphere of it in water has no strong, clear peak between 0.5 and 5 eV, but rises to 56 μm² per μm³ by 5 eV. The sphere's plasmon needs ε₁ near −3.5 and a small ε₂.", "From 0.66 eV to 1.88 eV, ε₁ is negative for one polarisation and positive for another, and that is the widest of several such stretches. But to count as hyperbolic it has to be larger in size than ε₂ in both, and no such range is 0.05 eV wide. Within that stretch it comes nearest at 1.44 eV, where ε is −10 + 25i along b and 7.0 + 22i at 39° from c.", "The remaining notes are on the crystal's structure and ground state.", "The crystal lies 91 meV per atom above another structure of this formula, one from the Materials Project in space group I4_1/amd."]}, "run_times": {"this_property": ["r²SCAN single point with independent-particle optics (6 atoms, 512 k-points, 256-point k-mesh for the optics, 83 bands, k·p interpolation between the k-points): 57 s on 4 vCPUs (Intel Xeon)."]}}